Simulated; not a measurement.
{"formula": "PdPt4Au", "space_group": "P4/mmm", "property": "magnetic moments under pressure", "method": {"name": "r²SCAN, from cells of slightly less and more volume with the shape and atoms relaxed, at 0 K", "program": "dft", "known_error": "In our tests of r²SCAN on three strongly magnetic metals, the net moment's fall with pressure was within 12% of the measured one in two of them, but three times too small in YFe₂, and in 29 crystals whose d ln m/d ln V was 1 or more, another meta-GGA found no magnetic order in half, and typically differed by a factor of two in the rest."}, "notes": ["The values leave out spin–orbit coupling."], "caution": "The crystal's structure or ground state is in some doubt; see the notes after the results.", "structure": {"cell": {"a": 2.791, "c": 11.997}, "sites": [["Pd", "1a", 0, 0, 0], ["Pt", "2g", 0, 0, 0.3249], ["Pt", "2h", 0.5, 0.5, 0.1616], ["Au", "1d", 0.5, 0.5, 0.5]], "relaxed_in": "r²SCAN", "starting_structure": "a calculated one from the Alexandria database"}, "values": {"log_moment_slope_with_log_volume": 10.2, "hydrostatic_bulk_modulus_GPa": 227}, "ground_state": {"method": "r²SCAN", "program": "dft", "energy_above_hull_meV_per_atom": 56, "magnetic_order": "ferromagnetic", "kind_of_order_is_decided_in_this_method": false}, "notes_on_the_results": {"notes": ["With 2% less and more volume (steps of 0.02 in ln V), and the shape and atoms relaxed, in the same magnetic order, the pressure changes by +4.80 and −4.28 GPa, which is a bulk modulus of 227 GPa. Each 1% of volume changes a by 0.29% and c by 0.43%.", "The integral of the spin density's size, which is 0.20 μB per atom, changes by −21.68% when squeezed and by +19.20% when stretched, so d ln m/d ln V is 10.22. The net moment changes by −0.241 and +0.212 μB per formula unit.", "The remaining notes are on the crystal's structure and ground state.", "The magnetic order is undecided, since the lowest states are too close to rank with confidence. DFT often gives a metal weak moments that the real one lacks, so this one's may not be real."]}, "run_times": {"this_property": ["r²SCAN relaxation in a fixed cell, 5 runs (6 atoms, 972 k-points, spin-polarised): from 12 s (1 step) to 24 s (3 steps) on 16 vCPUs, summing to 89 s."]}}